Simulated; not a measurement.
{"formula": "Y5Rh15B4", "space_group": "P4/mmm", "property": "Bader charges", "method": {"name": "r²SCAN, with Bader's analysis of the density", "program": "our DFT code", "known_error": "In our tests on over 100 crystals, our DFT code's and VASP's mean charges of an element differed by 0.01 e in the median, and by about 0.3 e at most, in perchlorates, where our DFT code's match a calculation with all the electrons."}, "notes": ["A Bader charge is not an oxidation state: in a salt it's usually smaller, and in an alloy it also counts how the atoms share the space.", "Our own script averages the atoms' charges, and gives any maximum of the density on a bond between two like atoms of a non-metal or metalloid to those atoms.", "Electrons between the atoms, as in an electride, count as an atom's unless the density has a maximum there."], "caution": "The crystal's structure or ground state is in some doubt; see the notes after the results.", "values": {"mean_charges_e": {"Y": 1.74, "Rh": -0.57, "B": -0.04}, "mean_basin_volumes_Å3": {"Y": 13.1, "Rh": 17.6, "B": 6.5}}, "structure": {"cell": {"a": 4.172, "c": 20.426}, "sites": [["Y", "1a", 0, 0, 0], ["Y", "2g", 0, 0, 0.2021], ["Y", "2g", 0, 0, 0.4033], ["Rh", "1c", 0.5, 0.5, 0], ["Rh", "2e", 0, 0.5, 0.5], ["Rh", "2h", 0.5, 0.5, 0.2051], ["Rh", "2h", 0.5, 0.5, 0.4113], ["Rh", "4i", 0, 0.5, 0.1013], ["Rh", "4i", 0, 0.5, 0.3027], ["B", "2h", 0.5, 0.5, 0.1033], ["B", "2h", 0.5, 0.5, 0.3128]], "relaxed_in": "r²SCAN", "starting_structure": "a calculated one from the Materials Project"}, "ground_state": {"method": "r²SCAN", "program": "our DFT code", "energy_above_hull_meV_per_atom": 23, "magnetic_order": "ferromagnetic", "kind_of_order_is_decided_in_this_method": false}, "notes_on_the_results": {"notes": ["The remaining notes are on the crystal's structure and ground state.", "The magnetic order is undecided, since the lowest states are too close to rank with confidence. DFT often gives a metal weak moments that the real one lacks, so this one's may not be real."]}, "run_times": {"this_property": ["Our DFT code, r²SCAN single point with Bader charges (24 atoms, 288 k-points, spin-polarised): 2.7 min on 16 vCPUs (Intel Xeon)."]}}